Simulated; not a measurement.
{"material": "Pa-3 PdSb₂(111) on Pmmn Cu₃Al(100)", "family": "joints between two conductors", "design": {"substrate": "Cu3Al", "film": "PdSb2", "fit": 1}, "method": "One abrupt interface between two stoichiometric slabs in vacuum, at 0 K, with the film strained to the substrate. Indices are on the axes of each space group's standard setting. Each crystal was relaxed beforehand in r²SCAN+rVV10 in VASP. The learned potential PET-MAD ranked its faces and endings, and with D3 chose the arrangement, and but for magnetic metals and some other magnets set the film's thinning and inner displacements and each slab's far face, which DFT holds as they are. r²SCAN+rVV10 in our DFT code (PAW, 480 eV, dipole correction) relaxed up to 6 Å on each side of the interface, and the same atoms of each slab alone, for up to three pairs of endings. The values are those of the pair with the highest work of separation less the cost of its two cuts, which is the potential's less what the bare slabs gain in DFT. That pair's bare film is then compared, by its shape, with a table, made once beforehand, of the substrates that this library's calculations relaxed for the same cut of its face. Here the most like of them lies clearly above the lowest in a cell that tiles this one, of those with no more paired anions. So the film is also started from that lowest slab, strained to fit, and relaxed and run in the same way as the search's. It ends 0.26 J/m² lower, so the work of separation, the film's bare levels and the contact potential are that film's.", "check_against_measurements": {"summary": "The works were compared with published values for 30 pairs. The 6 pairs of solid elements, whose values rest on estimated surface energies, were 0.27 J/m² off (root mean square), but the 24 of a metal on a carbide, nitride or boride, mostly measured as liquid drops and then raised by 28% (the median by which the solid metals' calculated surface energies exceed their liquids' measured surface tensions), were 1.3 J/m² too high on average, and their differences hardly beat predicting none (1.15 against 1.26 J/m²). The work functions of 41 faces, nearly all of elements, were 0.31 eV off, and 0.11 eV too low on average. Works between other compounds, and the distance, are unchecked. About a fifth of the library was added after this comparison: most of its magnets, ordered alloys and semimetals, every crystal of over 24 atoms, and those with Pr, Nd or a noble gas.", "properties": {"work of separation": {"bar": "missed, with an error in a change of 1.18 J/m², against a bar of 0.45 and 1.44 for predicting no change", "least_change_taken_as_resolved": "1.45 J/m²"}, "contact potential": {"bar": "missed, with an error in a change of 0.41 eV, against a bar of 0.30 and 0.82 for predicting no change", "least_change_taken_as_resolved": "0.45 eV"}}}, "warnings": ["Nothing tests how far the two crystals would react in time, or whether this interface could be grown. Other faces, endings or oxygen contents can give very different values."], "caution": "Some of these results are doubtful; see the notes after them.", "substrate": {"formula": "Cu3Al", "space_group": "Pmmn", "lattice_lengths_A": [4.175, 5.096, 4.498], "face": "(100)", "cells_in_the_ending": 1, "outer_planes_before_relaxing": "Cu₃Al, Cu₃Al at 2.1 Å", "on_the_relaxed_bare_face": "each element's outermost atom lies at a depth of 0.0 Å for Al and 0.1 Å for Cu", "bare_work_function_eV": 4.93}, "film": {"formula": "PdSb2", "space_group": "Pa-3", "lattice_lengths_A": [6.495, 6.495, 6.495], "face": "(111)", "cells_in_the_ending": 1, "outer_planes_before_relaxing": "Sb, Pd₄ at 0.5 Å, Sb at 0.9 Å, Sb₃ at 1.9 Å", "on_the_relaxed_bare_face": "each element's outermost atom lies at a depth of 0.0 Å for Sb and 1.2 Å for Pd", "note": "The lattice lengths are the unstrained crystal's, and the bare levels the strained film's.", "bare_work_function_eV": 4.61}, "fit": "2 cells of PdSb₂(111) on 6 of Cu₃Al(100), with [10-1] along [001], in 137.5 Å² and 240 atoms; the film is strained by −2.1% and −3.9% in the plane and +3.2% along its normal", "values": {"work_of_separation_J_per_m2": 2.0, "shortest_distance_across_A": 2.53, "contact_potential_eV": -0.32}, "standard_errors": {}, "definitions": {"work_of_separation_J_per_m2": "The energy to part the interface into two relaxed slabs, with the film still strained.", "shortest_distance_across_A": "The shortest distance between an atom of the substrate and one of the film.", "contact_potential_eV": "The film's work function less the substrate's, on the bare faces that join."}, "search": ["the learned potential PET-MAD, with D3's dispersion, relaxed 48 placings of 3 pairs of endings, and has a work of separation of 2.62 J/m² for this one, against its own bare slabs", "Cu₃Al ends, before relaxing and in one cell of its face, in Cu₃Al, Cu₃Al at 2.1 Å", "PdSb₂ ends, before relaxing and in one cell of its face, in Sb, Pd₄ at 0.5 Å, Sb at 0.9 Å, Sb₃ at 1.9 Å"], "other_endings": ["with PdSb₂ ending in Pd₄, Sb at 0.5 Å, Sb₃ at 1.4 Å, Sb₃ at 2.3 Å, the search's own cells rank 0.43 J/m² behind in the same DFT, and that pair was taken no further", "with PdSb₂ ending in Sb₃, Sb₃ at 0.9 Å, Sb at 1.9 Å, Pd₄ at 2.3 Å, the search's own cells rank 0.78 J/m² behind in the same DFT, and that pair was taken no further"], "bonding": "shortest distance across 2.53 Å (Pd–Al, the film's atom first); contacts within 1.17 times their covalent radii and 0.7 Å of both atoms' shortest: Pd–Al 4.4 per nm² at 2.53–2.62 Å, Sb–Cu 7.3 per nm² at 2.56–2.91 Å, Pd–Cu 13.1 per nm² at 2.57–2.72 Å, Sb–Al 1.5 per nm² at 2.74–2.97 Å", "structure": {"cell_A": [[8.996, 0.0, 0.0], [0.0, 15.288, 0.0], [0.0, 0.0, 40.32]], "symbols": "Cu Cu Cu Al Cu Cu Cu Al Cu Cu Cu Al Cu Cu Cu Al Cu Cu Cu Al Cu Cu Cu Al Cu Cu Cu Al Cu Cu Cu Al Cu Cu Cu Al Cu Cu Cu Al Cu Cu Cu Al Cu Cu Cu Al Cu Cu Cu Al Cu Cu Cu Al Cu Cu Cu Al Cu Cu Cu Al Cu Cu Cu Al Cu Cu Cu Al Cu Cu Cu Al Cu Cu Cu Al Cu Cu Cu Al Cu Cu Cu Al Cu Cu Cu Al Cu Cu Cu Al Cu Cu Cu Al Cu Cu Cu Al Cu Cu Cu Al Cu Cu Cu Al Cu Cu Cu Al Cu Cu Cu Al Cu Cu Cu Al Cu Cu Cu Al Cu Cu Cu Al Cu Cu Cu Al Cu Cu Cu Al Cu Cu Cu Al Sb Sb Sb Sb Sb Sb Sb Pd Pd Pd Pd Sb Sb Sb Sb Sb Sb Sb Sb Pd Pd Pd Pd Sb Sb Sb Sb Sb Sb Sb Sb Pd Pd Pd Pd Sb Sb Sb Sb Sb Sb Sb Sb Pd Pd Pd Pd Sb Sb Sb Sb Sb Sb Sb Sb Pd Pd Pd Pd Sb Sb Sb Sb Sb Sb Sb Sb Pd Pd Pd Pd Sb Sb Sb Sb Sb Sb Sb Sb Pd Pd Pd Pd Sb Sb Sb Sb Sb Sb Sb Sb Pd Pd Pd Pd Sb", "substrate_atoms": 144, "positions_from_the_learned_potential_A": [[3.75, 15.29, 6.95], [1.5, 3.82, 6.95], [1.51, 1.27, 6.95], [3.76, 2.55, 6.85], [0.72, 2.55, 9.02], [2.98, 3.81, 9.02], [2.98, 1.28, 9.02], [0.73, 15.29, 9.01], [3.75, 15.29, 11.09], [1.5, 3.82, 11.09], [1.5, 1.27, 11.09], [3.74, 2.55, 11.09], [0.73, 2.56, 13.16], [2.97, 3.82, 13.16], [2.99, 1.27, 13.16], [0.74, 15.29, 13.15], [3.75, 0.01, 15.27], [1.5, 3.84, 15.26], [1.51, 1.29, 15.19], [3.74, 2.55, 15.24], [0.72, 2.58, 17.31], [2.98, 3.82, 17.3], [2.98, 1.29, 17.31], [0.81, 0.02, 17.22], [3.75, 5.09, 6.95], [1.5, 8.92, 6.95], [1.51, 6.37, 6.95], [3.76, 7.64, 6.85], [0.72, 7.64, 9.02], [2.98, 8.91, 9.02], [2.98, 6.38, 9.02], [0.73, 5.1, 9.01], [3.75, 5.1, 11.09], [1.5, 8.92, 11.09], [1.5, 6.37, 11.09], [3.74, 7.64, 11.09], [0.73, 7.64, 13.16], [2.98, 8.92, 13.15], [2.97, 6.37, 13.15], [0.74, 5.09, 13.17], [3.76, 5.09, 15.21], [1.48, 8.92, 15.18], [1.48, 6.37, 15.24], [3.74, 7.65, 15.19], [0.71, 7.61, 17.33], [2.92, 8.93, 17.2], [2.98, 6.34, 17.21], [0.76, 5.1, 17.39], [3.75, 10.19, 6.95], [1.5, 14.01, 6.95], [1.51, 11.46, 6.95], [3.76, 12.74, 6.85], [0.72, 12.74, 9.02], [2.98, 14.0, 9.02], [2.98, 11.48, 9.02], [0.73, 10.19, 9.01], [3.75, 10.19, 11.09], [1.5, 14.02, 11.09], [1.5, 11.46, 11.09], [3.74, 12.74, 11.09], [0.74, 12.74, 13.16], [2.98, 14.01, 13.17], [2.98, 11.47, 13.17], [0.73, 10.2, 13.16], [3.76, 10.2, 15.25], [1.51, 14.0, 15.23], [1.52, 11.46, 15.26], [3.76, 12.74, 15.25], [0.75, 12.74, 17.34], [2.97, 14.01, 17.32], [2.98, 11.47, 17.35], [0.74, 10.2, 17.31], [8.25, 15.29, 6.95], [6.0, 3.82, 6.95], [6.01, 1.27, 6.95], [8.26, 2.55, 6.85], [5.22, 2.55, 9.02], [7.47, 3.81, 9.02], [7.48, 1.28, 9.02], [5.23, 15.29, 9.01], [8.25, 15.29, 11.09], [6.0, 3.82, 11.09], [6.0, 1.27, 11.09], [8.24, 2.55, 11.09], [5.23, 2.55, 13.17], [7.47, 3.82, 13.17], [7.48, 1.28, 13.16], [5.23, 15.28, 13.17], [8.26, 0.0, 15.21], [6.0, 3.82, 15.27], [5.99, 1.26, 15.21], [8.24, 2.56, 15.24], [5.22, 2.54, 17.29], [7.46, 3.8, 17.35], [7.44, 1.29, 17.24], [5.2, 15.24, 17.42], [8.25, 5.09, 6.95], [6.0, 8.92, 6.95], [6.01, 6.37, 6.95], [8.26, 7.64, 6.85], [5.22, 7.64, 9.02], [7.47, 8.91, 9.02], [7.48, 6.38, 9.02], [5.23, 5.1, 9.01], [8.25, 5.1, 11.09], [6.0, 8.92, 11.09], [6.0, 6.37, 11.09], [8.24, 7.64, 11.09], [5.24, 7.64, 13.15], [7.48, 8.92, 13.17], [7.47, 6.37, 13.17], [5.24, 5.09, 13.17], [8.24, 5.1, 15.23], [6.01, 8.94, 15.21], [5.99, 6.37, 15.25], [8.23, 7.65, 15.26], [5.25, 7.67, 17.22], [7.48, 8.93, 17.33], [7.45, 6.4, 17.33], [5.27, 5.1, 17.41], [8.25, 10.19, 6.95], [6.0, 14.01, 6.95], [6.01, 11.46, 6.95], [8.26, 12.74, 6.85], [5.22, 12.74, 9.02], [7.47, 14.0, 9.02], [7.48, 11.48, 9.02], [5.23, 10.19, 9.01], [8.25, 10.19, 11.09], [6.0, 14.02, 11.09], [6.0, 11.46, 11.09], [8.24, 12.74, 11.09], [5.24, 12.74, 13.17], [7.47, 14.01, 13.16], [7.47, 11.46, 13.17], [5.24, 10.2, 13.17], [8.25, 10.19, 15.26], [6.0, 14.02, 15.26], [6.01, 11.46, 15.27], [8.26, 12.73, 15.21], [5.27, 12.73, 17.35], [7.5, 13.99, 17.23], [7.5, 11.47, 17.32], [5.2, 10.23, 17.4], [5.37, 10.17, 33.46], [5.06, 4.92, 33.47], [0.61, 7.82, 33.46], [2.66, 10.84, 32.39], [7.03, 6.91, 32.4], [5.89, 12.82, 32.36], [8.21, 10.18, 31.91], [8.19, 5.1, 30.84], [3.75, 5.08, 31.06], [1.41, 8.89, 31.05], [5.95, 8.98, 31.07], [3.7, 7.67, 30.56], [0.35, 7.03, 29.49], [4.83, 10.8, 29.49], [5.92, 5.13, 29.52], [7.02, 8.36, 28.65], [7.16, 12.13, 28.66], [1.43, 10.11, 28.62], [3.71, 7.64, 27.67], [8.2, 10.2, 27.16], [3.7, 10.2, 27.16], [5.95, 6.38, 27.16], [1.45, 6.38, 27.16], [8.2, 5.13, 26.64], [0.36, 12.09, 25.68], [0.28, 8.28, 25.67], [5.96, 10.25, 25.7], [2.54, 5.77, 24.77], [2.62, 9.58, 24.77], [5.94, 7.61, 24.74], [8.2, 5.08, 23.8], [3.7, 7.66, 23.3], [8.19, 7.66, 23.3], [5.96, 11.48, 23.31], [1.46, 11.46, 23.3], [8.2, 10.22, 22.75], [4.84, 9.58, 21.81], [4.82, 5.73, 21.81], [1.45, 7.73, 21.83], [2.56, 11.01, 20.85], [7.19, 6.98, 20.88], [5.89, 12.68, 20.87], [8.17, 10.18, 19.81], [3.76, 12.81, 19.43], [3.67, 5.12, 19.49], [1.47, 9.05, 19.46], [5.96, 8.89, 19.49], [3.68, 7.7, 19.32], [0.87, 2.53, 33.46], [0.57, 12.56, 33.47], [5.11, 0.18, 33.46], [7.16, 3.2, 32.39], [2.53, 14.56, 32.4], [1.39, 5.17, 32.36], [3.71, 2.53, 31.91], [3.69, 12.74, 30.84], [8.25, 12.73, 31.06], [5.91, 1.24, 31.05], [1.45, 1.33, 31.07], [8.2, 0.03, 30.56], [4.85, 14.68, 29.49], [0.33, 3.16, 29.49], [1.42, 12.77, 29.52], [2.52, 0.71, 28.65], [2.66, 4.49, 28.66], [5.92, 2.46, 28.62], [8.2, 15.28, 27.67], [3.7, 2.56, 27.16], [8.2, 2.56, 27.16], [1.45, 14.03, 27.16], [5.95, 14.03, 27.16], [3.7, 12.77, 26.64], [4.86, 4.45, 25.68], [4.78, 0.64, 25.67], [1.46, 2.61, 25.7], [7.04, 13.41, 24.77], [7.12, 1.93, 24.77], [1.44, 15.25, 24.74], [3.71, 12.73, 23.8], [8.2, 0.02, 23.3], [3.69, 0.02, 23.3], [1.47, 3.84, 23.31], [5.95, 3.82, 23.3], [3.7, 2.58, 22.67], [0.35, 1.93, 21.81], [0.3, 13.36, 21.83], [5.93, 0.07, 21.86], [7.06, 3.34, 20.84], [2.66, 14.63, 20.89], [1.41, 5.05, 20.89], [3.67, 2.54, 19.67], [8.28, 5.14, 19.42], [8.15, 12.74, 19.51], [5.94, 1.33, 19.5], [1.45, 1.21, 19.47], [8.14, 0.02, 19.42]], "relaxed_positions_A": [[3.75, 15.29, 6.95], [1.5, 3.82, 6.95], [1.51, 1.27, 6.95], [3.76, 2.55, 6.85], [0.72, 2.55, 9.02], [2.98, 3.81, 9.02], [2.98, 1.28, 9.02], [0.73, 15.29, 9.01], [3.75, 15.29, 11.09], [1.5, 3.82, 11.09], [1.5, 1.27, 11.09], [3.74, 2.55, 11.09], [0.75, 2.56, 13.16], [2.97, 3.82, 13.18], [2.99, 1.28, 13.17], [0.74, 15.28, 13.16], [3.74, 0.02, 15.29], [1.5, 3.85, 15.29], [1.51, 1.29, 15.21], [3.74, 2.55, 15.25], [0.73, 2.59, 17.35], [2.99, 3.82, 17.34], [2.99, 1.3, 17.35], [0.82, 0.02, 17.26], [3.75, 5.09, 6.95], [1.5, 8.92, 6.95], [1.51, 6.37, 6.95], [3.76, 7.64, 6.85], [0.72, 7.64, 9.02], [2.98, 8.91, 9.02], [2.98, 6.38, 9.02], [0.73, 5.1, 9.01], [3.75, 5.1, 11.09], [1.5, 8.92, 11.09], [1.5, 6.37, 11.09], [3.74, 7.64, 11.09], [0.74, 7.64, 13.16], [2.99, 8.92, 13.16], [2.97, 6.38, 13.17], [0.73, 5.1, 13.18], [3.75, 5.09, 15.23], [1.49, 8.92, 15.21], [1.48, 6.37, 15.26], [3.74, 7.65, 15.22], [0.71, 7.63, 17.35], [2.92, 8.94, 17.23], [2.97, 6.35, 17.24], [0.75, 5.11, 17.43], [3.75, 10.19, 6.95], [1.5, 14.01, 6.95], [1.51, 11.46, 6.95], [3.76, 12.74, 6.85], [0.72, 12.74, 9.02], [2.98, 14.0, 9.02], [2.98, 11.48, 9.02], [0.73, 10.19, 9.01], [3.75, 10.19, 11.09], [1.5, 14.02, 11.09], [1.5, 11.46, 11.09], [3.74, 12.74, 11.09], [0.77, 12.74, 13.17], [2.99, 14.01, 13.19], [2.99, 11.47, 13.19], [0.73, 10.21, 13.18], [3.75, 10.19, 15.27], [1.52, 14.01, 15.26], [1.53, 11.45, 15.28], [3.77, 12.74, 15.27], [0.76, 12.75, 17.35], [2.99, 14.01, 17.36], [2.98, 11.48, 17.37], [0.75, 10.21, 17.35], [8.25, 15.29, 6.95], [6.0, 3.82, 6.95], [6.01, 1.27, 6.95], [8.26, 2.55, 6.85], [5.22, 2.55, 9.02], [7.47, 3.81, 9.02], [7.48, 1.28, 9.02], [5.23, 15.29, 9.01], [8.25, 15.29, 11.09], [6.0, 3.82, 11.09], [6.0, 1.27, 11.09], [8.24, 2.55, 11.09], [5.25, 2.55, 13.18], [7.47, 3.82, 13.18], [7.48, 1.28, 13.17], [5.23, 15.28, 13.18], [8.26, 0.01, 15.24], [5.99, 3.82, 15.3], [5.99, 1.26, 15.24], [8.25, 2.56, 15.25], [5.23, 2.55, 17.32], [7.47, 3.8, 17.38], [7.44, 1.3, 17.26], [5.21, 15.24, 17.44], [8.25, 5.09, 6.95], [6.0, 8.92, 6.95], [6.01, 6.37, 6.95], [8.26, 7.64, 6.85], [5.22, 7.64, 9.02], [7.47, 8.91, 9.02], [7.48, 6.38, 9.02], [5.23, 5.1, 9.01], [8.25, 5.1, 11.09], [6.0, 8.92, 11.09], [6.0, 6.37, 11.09], [8.24, 7.64, 11.09], [5.25, 7.64, 13.17], [7.48, 8.92, 13.18], [7.47, 6.38, 13.18], [5.24, 5.09, 13.18], [8.22, 5.1, 15.26], [6.01, 8.95, 15.24], [5.99, 6.37, 15.28], [8.23, 7.65, 15.27], [5.26, 7.68, 17.25], [7.48, 8.94, 17.36], [7.46, 6.41, 17.38], [5.28, 5.11, 17.45], [8.25, 10.19, 6.95], [6.0, 14.01, 6.95], [6.01, 11.46, 6.95], [8.26, 12.74, 6.85], [5.22, 12.74, 9.02], [7.47, 14.0, 9.02], [7.48, 11.48, 9.02], [5.23, 10.19, 9.01], [8.25, 10.19, 11.09], [6.0, 14.02, 11.09], [6.0, 11.46, 11.09], [8.24, 12.74, 11.09], [5.26, 12.74, 13.19], [7.48, 14.02, 13.17], [7.47, 11.47, 13.18], [5.23, 10.21, 13.18], [8.24, 10.19, 15.27], [6.01, 14.03, 15.28], [6.02, 11.47, 15.31], [8.27, 12.73, 15.22], [5.27, 12.75, 17.37], [7.51, 13.97, 17.26], [7.5, 11.48, 17.35], [5.2, 10.25, 17.45], [5.36, 10.15, 33.54], [5.06, 4.89, 33.55], [0.6, 7.79, 33.54], [2.65, 10.82, 32.48], [7.02, 6.89, 32.49], [5.88, 12.79, 32.44], [8.2, 10.15, 32.0], [8.18, 5.07, 30.92], [3.75, 5.05, 31.15], [1.41, 8.86, 31.14], [5.94, 8.95, 31.15], [3.7, 7.65, 30.64], [0.34, 7.01, 29.58], [4.82, 10.77, 29.58], [5.91, 5.1, 29.61], [7.01, 8.33, 28.74], [7.15, 12.1, 28.74], [1.42, 10.08, 28.71], [3.7, 7.61, 27.76], [8.19, 10.18, 27.24], [3.69, 10.18, 27.24], [5.94, 6.36, 27.24], [1.45, 6.36, 27.24], [8.19, 5.1, 26.73], [0.36, 12.07, 25.76], [0.27, 8.26, 25.76], [5.95, 10.22, 25.79], [2.53, 5.74, 24.85], [2.61, 9.55, 24.86], [5.93, 7.58, 24.83], [8.2, 5.06, 23.88], [3.69, 7.64, 23.38], [8.19, 7.64, 23.37], [5.95, 11.46, 23.37], [1.45, 11.45, 23.37], [8.19, 10.2, 22.82], [4.82, 9.53, 21.88], [4.8, 5.72, 21.88], [1.45, 7.71, 21.91], [2.56, 10.98, 20.93], [7.18, 6.99, 20.96], [5.91, 12.67, 20.95], [8.17, 10.18, 19.87], [3.77, 12.77, 19.47], [3.68, 5.11, 19.53], [1.46, 9.02, 19.51], [5.97, 8.89, 19.52], [3.68, 7.69, 19.34], [0.86, 2.5, 33.54], [0.56, 12.54, 33.55], [5.1, 0.15, 33.54], [7.15, 3.17, 32.48], [2.52, 14.53, 32.49], [1.39, 5.14, 32.44], [3.7, 2.5, 32.0], [3.68, 12.72, 30.92], [8.24, 12.7, 31.15], [5.9, 1.22, 31.14], [1.44, 1.31, 31.15], [8.2, 0.0, 30.64], [4.84, 14.65, 29.58], [0.32, 3.13, 29.58], [1.41, 12.74, 29.61], [2.51, 0.69, 28.74], [2.65, 4.46, 28.74], [5.92, 2.44, 28.71], [8.2, 15.25, 27.76], [3.69, 2.53, 27.24], [8.19, 2.53, 27.24], [1.45, 14.0, 27.24], [5.94, 14.0, 27.24], [3.69, 12.75, 26.73], [4.85, 4.42, 25.76], [4.77, 0.61, 25.76], [1.45, 2.58, 25.79], [7.03, 13.39, 24.85], [7.11, 1.91, 24.86], [1.44, 15.23, 24.83], [3.7, 12.71, 23.88], [8.19, -0.01, 23.38], [3.68, 0.0, 23.37], [1.45, 3.81, 23.37], [5.94, 3.8, 23.36], [3.68, 2.56, 22.77], [0.33, 1.88, 21.89], [0.29, 13.35, 21.91], [5.94, 0.06, 21.92], [7.05, 3.31, 20.93], [2.66, 14.62, 20.95], [1.4, 5.03, 20.95], [3.65, 2.54, 19.75], [8.24, 5.12, 19.46], [8.17, 12.73, 19.55], [5.92, 1.34, 19.52], [1.44, 1.2, 19.5], [8.13, 0.02, 19.42]], "largest_force_eV_per_A": 0.01}, "notes_on_the_results": {"warnings": ["Alone, the slab of PdSb₂ has rearranged, moving an atom of Sb by 2.1 Å. Its bare levels are that slab's, and the work is measured against it.", "The joined cell is the search's own, and wasn't started again from the lower bare film, so it may not be the lowest. A lower one would have a higher work, and could have another line-up and dipole.", "The comparison with measurements had each search's own bare slabs and joined cell, so it doesn't test a work that is found this way."]}, "run_times": ["structure search with the learned potential PET-MAD and D3 (240 atoms): 725 s on 16 vCPUs (AMD EPYC).", "r²SCAN+rVV10 relaxation of a slab in our DFT code, 7 runs (96 to 240 atoms): 133 to 1,805 s each on 16 vCPUs (AMD EPYC, Intel Xeon).", "r²SCAN+rVV10 single point of a slab in our DFT code, 6 runs (96 to 240 atoms): 126 to 1,040 s each on 16 vCPUs (AMD EPYC).", "r²SCAN+rVV10 single point of a slab in our DFT code (240 atoms): 702 s on 60 vCPUs (Intel Xeon).", "r²SCAN+rVV10 relaxation of the film that starts from the table's slab in our DFT code (96 atoms): 281 s on 16 vCPUs (Intel Xeon).", "r²SCAN+rVV10 single point of the film that starts from the table's slab in our DFT code (96 atoms): 225 s on 16 vCPUs (Intel Xeon)."]}